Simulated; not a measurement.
{"formula": "Sc5Ni4Ga", "space_group": "P4/mmm", "property": "optical response and colour of a metal", "method": {"name": "r²SCAN", "program": "dft", "known_error": "In our tests on 21 metals, its reflectance near 633 nm missed the measured one by 4 percentage points in the median, but by 19 to 28 in copper, TiN and AuAl₂, and in an earlier test by 38 in VN."}, "notes": ["The spectrum is that of independent particles, without local fields or spin–orbit coupling. The free electrons' damping isn't calculated, but taken as 0.1 eV. The transitions between bands are smeared by 0.1 eV, and their lifetimes, which would smooth peaks and dips, are left out.", "A reflectance is a flat surface's at normal incidence, and the colour is that of its mirror reflection in daylight. They and ε are means over polarisations. The film is free-standing and has that mean ε, and the sunlight is AM1.5G. The sphere is far smaller than the wavelength, and a value for a range is a mean over photon energy. The dip is the lowest clear local minimum from 390 to 750 nm, and its place is only rough.", "The lowest plasmon is taken as the first energy at which ε₁ rises through zero with an ε₂ under 2, or under 5 if that zero is sharp. The strongest peak of energy loss can lie far higher. Over 8 eV ε₁ often grazes zero, so the plasmon can be many eV wide, and another zero could have counted. Its energy hasn't been tested against measurement."], "structure": {"cell": {"a": 3.167, "c": 16.152}, "sites": [["Sc", "1a", 0, 0, 0], ["Sc", "2g", 0, 0, 0.1945], ["Sc", "2g", 0, 0, 0.3875], ["Ni", "2h", 0.5, 0.5, 0.0972], ["Ni", "2h", 0.5, 0.5, 0.2935], ["Ga", "1d", 0.5, 0.5, 0.5]], "relaxed_in": "r²SCAN", "starting_structure": "a calculated one from the Alexandria database"}, "values": {"unscreened_plasma_energy_of_free_electrons_eV": 5.18, "least_unscreened_plasma_energy_over_polarisations_eV": 4.44, "polarisation_of_plasmon_and_onset": "across c", "lowest_plasmon_eV": 13.66, "interband_onset_eV": null, "reflectance_percent": {"450 nm": 39, "550 nm": 40, "633 nm": 39, "650 nm": 39}, "permittivity_at_633_nm": {"ε1": 1.8, "ε2": 10}, "dip_in_reflectance": {"wavelength_nm": 470, "reflectance_percent": 38}, "interband_ε2": {"0.5 eV": 56, "0.75 eV": 27, "1 eV": 16, "1.25 eV": 13, "1.5 eV": 9.3, "2 eV": 10, "3 eV": 13, "5 eV": 9.7}, "colour_CIELAB": {"L*": 69, "a*": 1, "b*": 0, "C*": 1}, "sunlight_absorbed_by_an_opaque_piece_percent": 44, "daylight_through_a_10_nm_film_percent": 39, "width_of_hyperbolic_range_eV": 0.0, "absorption_of_a_small_sphere_in_water_um2_per_um3": {"400 to 700 nm": 17, "700 to 1350 nm": 9.8}, "mean_interband_ε2_from_800_to_2500_nm": 21}, "ground_state": {"method": "r²SCAN", "program": "dft", "energy_above_hull_meV_per_atom": 15, "magnetic_order": "none"}, "notes_on_the_results": {"notes": ["The free electrons' plasma energy is 5.18 eV (5.5 across c and 4.4 along c). The plasmon is given for light polarised across c, where the crystal conducts best. That polarisation's ε₁ first rises through zero at 1.84 eV, but with an ε₂ of 9.2 that is too damped to count as a plasmon. The lowest zero that is sharp, or has little loss, is the plasmon at 13.66 eV.", "Up to 8 eV, the mean ε₂ of the transitions between bands has a local peak of 14 at 3.7 eV. For light polarised across c, the ε₂ of the transitions between bands is already over 1 at 0.3 eV, the lowest energy that is looked at, so no onset is given. A clear window, in which it stays under 1 just above the plasmon, is looked for only where the plasmon lies under 5 eV.", "Between 0.5 and 5 eV, a small sphere of it in water absorbs with its most prominent peak at 1.71 eV, where its cross-section for each volume is 20 μm² per μm³ and ε is −1.5 + 8.3i for the polarisation that absorbs most. By 5 eV that cross-section has risen further, to 55. The sphere's plasmon needs ε₁ near −3.5 and a small ε₂.", "From 3.83 eV to 3.90 eV, ε₁ is negative for one polarisation and positive for another, and that is the widest of several such stretches. But to count as hyperbolic it has to be larger in size than ε₂ in both, and no such range is 0.05 eV wide. Within that stretch it comes nearest at 3.84 eV, where ε is 0.29 + 14i across c and −0.32 + 14i along c."]}, "run_times": {"this_property": ["r²SCAN single point with independent-particle optics (10 atoms, 392 k-points, 168 bands, k·p interpolation between the k-points): 2.0 min on 4 vCPUs (AMD EPYC)."]}}